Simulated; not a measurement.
{"step": "C2H4* → 2 CH2*", "face": "β-Mo₂N(001)", "about": "Part of a network of reactions for the thermal atomic layer deposition of Mo2N on itself. The slab was cut from the crystal at rev-vdW-DF2's lattice (a = 4.244, c = 7.987 Å), and is 10.3 Å thick, with its lowest 67% of atoms held and Mo and N outermost. In rev-vdW-DF2 it had the lowest surface energy of 12 endings with the film's own formula, of 8 low-index faces that aren't polar, each in its smallest cell. In rev-vdW-DF2's tests of this slab with Cl, CO and an adatom, a finer k-mesh than the energies' moved an energy of adsorption by up to 0.03 eV (1.3%), a wider cell (where the site was the same) by 0.01 eV (0.4%), and more held layers by 0.01 eV (0.6%), where the percentages are of those energies' mean size. In rev-vdW-DF2 3.5% of the bulk crystal's phonon modes are imaginary, down to 125i cm⁻¹, so it may distort, though this slab didn't. By that functional's static energies this ending would take up more N wherever the film is stable, so a lone fragment here binds to a face that would probably be partly covered. Vibrations are taken on a rigid slab, so by the reduced mass the stretch of a bond to one of its N, other than H's, can be a quarter or more too low. The film is taken to be this form of the crystal, though it may grow in another, or be amorphous.", "method": "Plane-wave PAW DFT in our DFT code. rev-vdW-DF2 made the structures and vibrations, from starts that learned potentials proposed, and r²SCAN+rVV10, optB88-vdW and RPBE are single points on those structures. optB88-vdW is close kin to rev-vdW-DF2, so their agreement shows little, and RPBE has no dispersion, so it binds large fragments too weakly. A star marks what is adsorbed. Each fragment is alone in its cell on a clean face, where a film that grows is crowded and rough. Energies are electronic, with no zero-point energy unless they say so. The slab is Mo72N36, with its lowest 72 atoms held, in a cell of 1.08 nm² by 25 Å, with a dipole correction. Its k-mesh is 2×2 shifted for structures and 3×3 shifted for energies, which are extrapolated from a Gaussian smearing of 0.2 eV. Each energy had a search for lower electronic states. rev-vdW-DF2's also tested for a magnet, and the other methods have spin only where it found one. Wavenumbers are with the slab held still, so by the reduced mass the stretch of a bond to one of its atoms is too low, by up to about half where that atom is much the lighter. Reactants and products are each at their lowest found, and apart, from runs that aren't among those timed here. Free molecules and solids were relaxed in rev-vdW-DF2 too, in cells and meshes of their own, and each method has one cutoff for them and the slab. Atoms count as bonded within 1.22 times the sum of their covalent radii plus 0.1 Å, and hollows of different stacking aren't told apart.", "search": "The learned potential PET-MAD began 18 scans and 40 guesses with the bonds half made, and refined the lowest, which it also tried at 24 other places. Another learned potential climbed from 32 copies of the lowest tops. DFT tried 3 of the lowest paths, and a lower one may exist. Moves between sites and conformers are taken to be faster than the step. One calculator jumped between all these structures, which is the likely cause of any warning on its trajectory's energy.", "known_errors": ["Against 15 barriers of small molecules on Ru, Rh, Ir and NiAl, derived from measurements (three are those of functionals that match molecular beams, one of them RPBE), the mean absolute error was 0.41 eV (46% of the mean size) in rev-vdW-DF2, 0.50 (55%) in r²SCAN+rVV10, 0.35 (39%) in optB88-vdW and 0.16 (18%) in RPBE. On average rev-vdW-DF2 put the 7 from the gas 0.56 eV (77%) too low, the 5 splittings on the surface 0.29 eV (31%) too low and the 3 recombinations 0.28 eV (22%) too high. In rev-vdW-DF2, 29 differences between them of over 0.2 eV (0.87 on average) were 58% off, and 86% had the right sign. So rev-vdW-DF2 missed our pass mark (0.2 eV and 25%, with differences under 50% off and 85% right in sign). RPBE met it. Trends between faces are barely tested. No measured case had a halogen, a precursor or a large ligand, or was on Mo or a silicide.", "A random 162 steps were searched again on PET-MAD alone, about three times as hard and from another seed. In rev-vdW-DF2 its top was over 0.1 eV lower (about 14% of a typical barrier) in 24, and that much higher in 11. Only 10 of the lower ones were converged saddles that lead to the products, and those were at most 0.5 eV lower.", "As a test of the program alone, VASP made r²SCAN+rVV10 single points on the same structures for 1099 steps of smaller fragments without spin. Its barriers differed from our DFT code's by a mean 0.004 eV (0.6% of their mean size), and by at most 0.03."], "outcome": "The top is a saddle that was converged on DFT's forces, with a negative curvature along its mode. DFT relaxations from its two sides gave the structures before and after it. Those could stop at 0.05 eV/Å, so either may be a shelf and no true minimum.", "top_above_the_reactants_eV": {"rev-vdW-DF2": 1.55, "r²SCAN+rVV10": 1.63, "optB88-vdW": 1.46, "RPBE": 1.39, "range": "0.24 eV, 16% of their mean size (0.17 eV without RPBE)"}, "top_above_the_free_molecule_eV": {"rev-vdW-DF2": 0.03, "r²SCAN+rVV10": -0.06, "optB88-vdW": 0.05, "RPBE": 0.89, "range": "0.95 eV, 369% of their mean size (0.11 eV without RPBE)", "signs": "differ"}, "reaction_energy_eV": {"rev-vdW-DF2": 0.05, "r²SCAN+rVV10": 0.05, "optB88-vdW": 0.12, "RPBE": 0.1, "range": "0.07 eV, of values near zero (0.07 eV without RPBE)", "signs": "agree"}, "rates": {"about": "By transition-state theory, at kT/h over the highest in free energy of the top and the two sides, with no tunnelling, diffusion or count of equivalent paths. Where two fragments meet, a constant is per site, and is to be multiplied by both coverages. The adsorbate's atoms vibrate harmonically on a rigid slab, with imaginary modes and those under 50 cm⁻¹ raised to that, which understates the entropy of what is loosely bound.", "°C": [200, 300, 400], "forward": {"rev-vdW-DF2_zero_point_change_to_the_top_eV": -0.05, "rev-vdW-DF2_prefactor_over_the_top_at_300_°C_per_s": "1.7e+13", "log10_rate_constant_per_s": {"rev-vdW-DF2": [-2.8, 0.0, 2.1], "r²SCAN+rVV10": [-3.7, -0.6, 1.5], "optB88-vdW": [-1.9, 0.8, 2.7], "RPBE": [-1.0, 1.5, 3.3], "range": [2.7, 2.1, 1.8], "range_without_RPBE": [1.8, 1.4, 1.2]}}, "backward": {"rev-vdW-DF2_zero_point_change_to_the_top_eV": 0.11, "rev-vdW-DF2_prefactor_over_the_top_at_300_°C_per_s": "1.4e+13", "log10_rate_constant_per_s": {"rev-vdW-DF2": [-4.0, -1.0, 1.1], "r²SCAN+rVV10": [-4.9, -1.7, 0.5], "optB88-vdW": [-2.3, 0.4, 2.3], "RPBE": [-1.7, 0.9, 2.7], "range": [3.2, 2.6, 2.2], "range_without_RPBE": [2.6, 2.1, 1.8]}}, "from_the_gas": {"about": "Of an ideal gas that is trapped at every collision, and then either leaves or takes this step, on 15 sites a nm².", "collisions_per_site_and_s_at_10_Pa": [15000.0, 14000.0, 13000.0], "log10_chance_per_collision": {"rev-vdW-DF2": [-2.9, -3.0, -2.9], "r²SCAN+rVV10": [-2.0, -2.2, -2.3], "optB88-vdW": [-3.2, -3.2, -3.1], "RPBE": [-12.2, -10.6, -9.4], "range": [10.2, 8.4, 7.1], "range_without_RPBE": [1.2, 1.0, 0.8]}}}, "in_rev-vdW-DF2": {"apart": {"C2H4*": "C to 2 Mo (×2); H to 1 Mo (×2)", "CH2*": "C to 4 Mo; H to 1 Mo"}, "along_the_path": {"before": {"eV_against_the_top_on_the_structures_mesh": -1.46, "parting_C1–C4_Å": 1.46, "bonded": "C to 1 Mo; C to 2 Mo; H to 1 Mo"}, "top": {"eV_against_the_top_on_the_structures_mesh": 0.0, "parting_C1–C4_Å": 2.35, "bonded": "C to 1 Mo; C to 2 Mo"}, "after": {"eV_against_the_top_on_the_structures_mesh": -1.27, "parting_C1–C4_Å": 4.51, "bonded": "C to 4 Mo (×2); H to 1 Mo (×2)"}}, "at_the_top": {"bonds_to_the_slab_Å": {"C1–Mo(s)": [2.0], "C4–Mo(s)": [2.17, 2.29]}, "own_bonds_Å": {"C1–H2": 1.1, "C1–H3": 1.1, "C4–H5": 1.11, "C4–H6": 1.11}, "bader_charge_e": -0.94, "bader_charges_e": {"C1": -0.4, "H2": 0.02, "H3": 0.02, "C4": -0.57, "H5": -0.03, "H6": 0.02}, "work_function_eV": {"clean": 4.15, "with_it": 4.01}, "d_band_centre_of_the_bonded_atoms_when_clean_eV": -0.3, "largest_move_of_a_slab_atom_Å": 0.19, "wavenumbers_cm-1": "285i 118 172 270 383 471 526 592 632 685 789 854 1308 1329 2835 2868 2949 3029", "structure_Å": "C1 0.00 0.00 1.76; H2 -0.65 0.64 2.38; H3 0.48 -0.79 2.36; C4 1.91 1.29 1.29; H5 1.66 2.29 1.69; H6 2.25 0.70 2.17; Mo(s) 0.39 0.38 -0.16; Mo(s) 3.25 0.49 -0.23"}}, "notes": ["No barrier was sought between the gas and its adsorbed state."], "run_times": ["a search for a fragment's poses with the learned potential PET-MAD (114 atoms): 258 s on 16 vCPUs (Intel Xeon).", "a search for a step's saddles with the learned potential PET-MAD (114 atoms): 1,395 s on 16 vCPUs (Intel Xeon).", "rev-vdW-DF2 search for a saddle and its ends in our DFT code, with the learned potential PET-MAD choosing the steps (114 atoms): 1,151 s on 16 vCPUs (AMD EPYC).", "rev-vdW-DF2 relaxation of a slab in our DFT code (108 atoms): 56 s on 16 vCPUs (AMD EPYC).", "rev-vdW-DF2 single point on a slab in our DFT code, with a search for lower electronic states, 3 runs (108 to 114 atoms): 35 to 473 s each on 16 vCPUs (AMD EPYC, Intel Xeon).", "r²SCAN+rVV10 single point on a slab in our DFT code, with a search for lower electronic states, 2 runs (108 to 114 atoms): 230 to 332 s each on 16 vCPUs (AMD EPYC, Intel Xeon).", "optB88-vdW single point on a slab in our DFT code, with a search for lower electronic states, 2 runs (108 to 114 atoms): 70 to 247 s each on 16 vCPUs (AMD EPYC, Intel Xeon).", "RPBE single point on a slab in our DFT code, with a search for lower electronic states, 2 runs (108 to 114 atoms): 180 to 230 s each on 16 vCPUs (Intel Xeon).", "searches for saddles and their ends with a learned potential, and not DFT (114 atoms): 25 s on one shared H100.", "rev-vdW-DF2 force constants of an adsorbate by finite differences in our DFT code (114 atoms): 1,032 s on 16 vCPUs (Intel Xeon)."]}